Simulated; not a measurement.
{"formula": "TiCrFe", "space_group": "Amm2", "property": "magnetic ground state among collinear orders", "method": {"name": "r²SCAN", "program": "dft", "known_error": "On metals of V to Ni other than oxides and halides in our tests, it told rightly whether a magnet has a net moment or is an antiferromagnet in 82 of 96, made strong magnets' net moments 14% too large on average, and gave moments to 13 of 22 that have no magnetic order. Its competing phases and elements may have used any of our builds. Put on one zero, their energies agreed within 0.13 meV per atom in nine of ten, but about one magnetic run in fifty ended in another state."}, "notes": ["The moments are spins alone, and a site's is that within a sphere whose radius is about 0.4 of its atom's shortest bond.", "A label such as Ti1 counts that element's sites, in the structure's order.", "The polarisation is averaged over about 0.1 eV.", "Moments that are too large can reverse the polarisation's sign, as they do in iron.", "r²SCAN puts the magnetic metals Cr, Fe and Co too low in energy beside many of their compounds, so one that has been made can seem unstable, most of all where that element is among its competing phases.", "In our tests r²SCAN made most magnetic metals' net moments too large, a few by over half. A weak moment can be several times too large, and even a large one may not be real."], "caution": "Some of these results are doubtful; see the notes after them.", "values": {"magnetic_order": "ferrimagnetic", "kind_of_order_is_decided_in_this_method": false, "net_moment_μB_per_formula_unit": 1.43, "magnetisation_T": 0.42, "site_moments_μB": {"Ti1": -0.35, "Ti2": -0.48, "Cr1": -0.77, "Cr2": 0.74, "Fe1": 1.78, "Fe2": 2.24, "Fe3": 2.24}, "spin_polarisation_at_fermi_level_percent": 24, "list_of_orders": [{"order": "parallel spins on Fe1, Fe2 and Fe3 with Cr1 opposed", "energy_meV_per_magnetic_atom": 0}, {"order": "spins opposed in all of the Cr1–Cr2 pairs at 2.37 Å, none of the Cr1–Fe1 pairs at 2.37 Å, none of the Fe3–Fe3 pairs at 2.37 Å, all of the Cr2–Fe1 pairs at 2.37 Å and none of the Fe2–Fe3 pairs at 2.39 Å (0.3 μB on Cr)", "energy_meV_per_magnetic_atom": 11.9}, {"order": "spins opposed in all of the Cr1–Cr2 pairs at 2.37 Å, all of the Cr1–Fe1 pairs at 2.37 Å, none of the Fe3–Fe3 pairs at 2.37 Å, all of the Cr2–Fe1 pairs at 2.37 Å and all of the Fe2–Fe3 pairs at 2.39 Å (1.0 μB on Cr)", "energy_meV_per_magnetic_atom": 49}]}, "structure": {"cell": {"a": 7.748, "b": 4.823, "c": 8.437}, "sites": [["Ti", "4c", 0.1885, 0, 0], ["Ti", "4c", 0.3096, 0, 0.3329], ["Cr", "4c", 0.2436, 0, 0.6675], ["Cr", "4d", 0, 0.2422, 0.2522], ["Fe", "2a", 0, 0, 0.4972], ["Fe", "2b", 0.5, 0, 0.8366], ["Fe", "4e", 0.5, 0.2461, 0.082]], "relaxed_in": "r²SCAN", "starting_structure": "a guess, made by putting other elements into another crystal's structure, and relaxing or resizing it with learned potentials"}, "ground_state": {"method": "r²SCAN", "program": "dft", "energy_above_hull_meV_per_atom": 154}, "notes_on_the_results": {"notes": ["By their coarse meshes of k-points, the list's energies can be several meV off.", "The magnetic order is undecided, since the lowest states are too close to rank with confidence. The values are for one of them. Spins are parallel out to 2.34 Å, and opposed in all of the Cr1–Cr2 pairs at 2.37 Å and in all of the Cr1–Fe1 pairs at 2.37 Å.", "This is the lowest state found from 70 collinear starts. The list's distances and energies, per Cr or Fe atom, are from rougher runs with fewer k-points, on the structure relaxed from parallel spins. With the two compared states relaxed and with the full k-points, the best other state (spins opposed in all of the Cr1–Cr2 pairs at 2.37 Å, all of Cr1–Fe1 at 2.37 Å, none of Fe3–Fe3 at 2.37 Å, none of Cr2–Fe1 at 2.37 Å and none of Fe2–Fe3 at 2.39 Å) lies within 0.1 meV per Cr or Fe atom of it. The list leaves out further states, from +75 up."]}}